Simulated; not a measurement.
{"formula": "K2UI2Br4", "space_group": "C2/m", "property": "band gap", "method": {"name": "HSE06, without phonons or spin–orbit coupling", "program": "dft", "known_error": "We have no test on such magnets, and in our tests on four magnetic dioxides of actinides HSE06 missed the measured gap by 0.3 eV on average."}, "notes": ["Whether the gap is direct is judged in the zone of the magnetic cell, which is twice as large as the crystal's primitive cell and folds its bands.", "Spin–orbit coupling, which is left out, splits a partly filled f shell, and may change this gap markedly.", "The remaining notes are on the crystal's structure and ground state.", "The ground state's moments on uranium are the spins alone, without the orbital moments that spin–orbit coupling brings. The real moments on uranium, and their order, may be quite different, or they may vanish.", "r²SCAN+U can choose the wrong magnetic order, or give one to a crystal that really has none."], "caution": "The crystal's structure or ground state is in some doubt; see the notes after the results.", "values": {"band_gap_eV": 2.82, "gap_type": "indirect, but nearly direct", "least_direct_gap_eV": 2.84, "band_gap_with_spin_orbit_eV": null, "sizes_of_the_largest_moments_within_atomic_spheres_μB": {"U": 1.94}}, "structure": {"cell": {"a": 13.919, "b": 7.798, "c": 8.028, "beta": 123.79}, "sites": [["K", "4i", 0.2484, 0, 0.792], ["U", "2a", 0, 0, 0], ["I", "4i", 0.2513, 0, 0.3528], ["Br", "8j", 0.0545, 0.2496, 0.8176]], "relaxed_in": "r²SCAN+U (U = 1 eV on uranium)", "starting_structure": "a calculated one from the Alexandria database"}, "ground_state": {"method": "r²SCAN+U", "program": "dft", "energy_above_hull_meV_per_atom": 15, "band_gap_eV": 1.67, "band_gap_with_spin_orbit_eV": 1.59, "magnetic_order": "antiferromagnetic"}, "notes_on_the_results": {"notes": ["HSE06 with spin–orbit coupling isn't set up here for magnets. The change that the coupling makes in r²SCAN+U would leave a gap of 2.74 eV, but what it does to this partly filled shell there needn't hold in HSE06.", "The remaining notes are on the crystal's structure and ground state.", "An order of the f orbitals strains the crystal by up to 0.4% and shifts atoms by up to 0.02 Å, which is averaged out in the structure that is given."]}, "run_times": {"this_property": ["HSE06 single point with band energies, 2 runs (18 atoms, 12 k-points, bands at 6 k-points, spin-polarised): 24 to 49 min each on 32 vCPUs (Intel Xeon).", "PBEsol+U single point, 2 runs (18 atoms, 4 k-points, spin-polarised): 22 s to 3.8 min each on 4 vCPUs (Intel Xeon).", "PBEsol+U search for the lowest filling of the orbitals (18 atoms, 4 k-points, spin-polarised, light settings): 3.5 min on 4 vCPUs (Intel Xeon).", "Together these used 39 vCPU-hours."]}}